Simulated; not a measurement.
{"formula": "La2Cu3Ge", "space_group": "Fmmm", "property": "plasma frequency and Fermi velocity", "method": {"name": "r²SCAN", "program": "The DFT code and BoltzTraP2 26.3.1", "known_error": "In our tests on 28 metals, its plasma frequencies missed the measured ones by 13% in the median and were mostly too high, most of all in the magnets Fe and FeSn, at 1.7 and 2.6 times the measured."}, "notes": ["BoltzTraP2 interpolated the bands from 942 irreducible k-points. The sums over the Fermi surface are at 300 K, without spin–orbit coupling. The plasma frequency is Drude's, unscreened. All electrons are taken to have one mean free path λ, which isn't calculated. Correlations that make electrons heavier are left out."], "values": {"plasma_frequency_eV": 2.84, "rms_fermi_velocity_1e5_m_per_s": 3.31, "resistivity_times_mean_free_path_1e-16_ohm_m2": 22.7, "lowest_plasma_frequency_eV": 2.43, "highest_plasma_frequency_eV": 3.3, "resistivity_times_mean_free_path_along_best_axis_1e-16_ohm_m2": 18.6, "resistivity_times_mean_free_path_along_worst_axis_1e-16_ohm_m2": 27.3}, "structure": {"cell": {"a": 8.022, "b": 8.666, "c": 14.849}, "sites": [["La", "8f", 0.25, 0.25, 0.25], ["La", "8g", 0.2372, 0, 0], ["Cu", "8i", 0, 0, 0.1678], ["Cu", "16m", 0, 0.2484, 0.4162], ["Ge", "8i", 0, 0, 0.3355]], "relaxed_in": "r²SCAN", "starting_structure": "a calculated one from the Alexandria database"}, "ground_state": {"method": "r²SCAN", "program": "dft", "energy_above_hull_meV_per_atom": 45, "magnetic_order": "none"}, "notes_on_the_results": {"notes": ["The plasma frequency is 3.30 eV along b, 2.73 along c and 2.43 along a, with a root mean square of 2.84. On their own k-mesh, these sums have 0.61 states per eV and atom at the Fermi level.", "The resistivity times λ is 18.6 × 10⁻¹⁶ Ω m² along b, 24.0 along a and 27.3 along c, with a harmonic mean of 22.7."]}, "run_times": {"this_property": ["r²SCAN single point with band energies, 8 runs (12 atoms, 192 k-points): from 12 s (bands at 62 k-points) to 61 s (bands at 471 k-points) on 16 vCPUs, summing to 4.3 min.", "BoltzTraP2, band interpolation and Boltzmann transport, 4 runs (12 atoms, 6 bands): from 3 s (62 irreducible k-points) to 6 s (942 irreducible k-points) on 4 vCPUs (Intel Xeon), summing to 15 s.", "Together these used 69 vCPU-minutes."]}}